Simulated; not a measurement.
{"series": "K through sheets with O in place of one chalcogen of the upper face", "what_changes": "the sheet", "about": "These values are gathered from the members' own records, and the series may have further members that aren't given here. A pair of members is compared in the methods that have both. The methods disagree on it if two put it in opposite orders, each by more than any stated margin, and it's otherwise too close to tell if one is within that margin. Signs are counted likewise. A percentage is null where the mean size is within the margin. Agreement between methods doesn't show that they're right.", "quantities": [{"quantity": "the barrier for one neutral atom to pass through, from where it lands on the upper face (0 where it falls into the opening; a low one can hide a deep trap, as it leaves out the energy to get away), in eV", "methods_and_checks": ["Plane-wave PAW DFT in our DFT code, on a neutral, free-standing sheet. r²SCAN+rVV10 (in TaS₂ and NbS₂, rev-vdW-DF2) relaxed the minima and paths, which the learned potential PET-MAD-S 1.6 proposed, and the other functionals are single points at its structures. The barriers are unchecked, as we found no measured one for a metal's passage through a known opening. Against related measurements, mostly on supported sheets or bulk crystals, r²SCAN+rVV10 missed two of our marks. Taking a top under the free atom's energy plus 0.3 eV as passable, it gave 4 of 5 reported outcomes (3 of them inferred with DFT's help), but not the only one that was blocked, Au at bilayer silica. For K on graphene it gave a binding 46% (0.46 eV) stronger, and a height just over 7% lower, than those on graphite, against marks of 25% and 7%. It met our marks on 6 bond lengths in graphene's holes (1.2% off on average; 4 are EXAFS fits of N-doped carbon powders) and on adatoms' sites and magnetism (5 of 6 right, but not Co's site). The search can miss a lower path or minimum. A second one, with other random starts and twice the effort, moved 5 of 58 random cases' barriers by over 0.1 eV: one down by 0.4 eV (53%), and four up by 8 to 14%. Another learned potential led DFT to a barrier over 0.1 eV lower in 2 of 27 (by 4 to 5%), and to such a deeper minimum in 1 of 28 (by 7% of its binding). Cells about twice as large moved 10 barriers by 0.05 eV on average (1.5% of their mean, but 45% of the smallest), and their binding energies by up to 7%, though the cases that depend most on the k-mesh weren't among them. In 4 cases VASP, on the same structures, differed by up to 0.02 eV in the barrier (at most 8%) and up to 0.13 eV in the binding energy (29% of that one)."], "members": [{"member": "monolayer 1H-MoSe₂", "r²SCAN+rVV10": 7.65, "HSE06+rVV10": 7.09, "rev-vdW-DF2": 7.46, "RPBE": 7.78}, {"member": "monolayer 1H-MoS₂", "r²SCAN+rVV10": 10.25, "HSE06+rVV10": 9.7, "rev-vdW-DF2": 9.96, "RPBE": 10.42}, {"member": "monolayer 1H-MoTe₂", "r²SCAN+rVV10": 5.33, "HSE06+rVV10": 5.01, "rev-vdW-DF2": 5.21, "RPBE": 5.12}, {"member": "monolayer 1H-TaS₂", "rev-vdW-DF2": 7.86, "r²SCAN+rVV10": 8.26, "RPBE": 7.87}, {"member": "monolayer 1H-WSe₂", "r²SCAN+rVV10": 8.09, "HSE06+rVV10": 7.81, "rev-vdW-DF2": 7.9, "RPBE": 8.24}, {"member": "monolayer 1H-WS₂", "r²SCAN+rVV10": 11.08, "HSE06+rVV10": 10.81, "rev-vdW-DF2": 10.83, "RPBE": 11.37}], "agreement": {"margin": 0.1, "all methods": {"on_each_member's_sign": {"agree": 6, "disagree": 0}, "on_each_pair's_order": {"agree": 13, "disagree": 1, "too_close_to_tell": 1}}, "rev-vdW-DF2 against r²SCAN+rVV10": {"on_each_member's_sign": {"agree": 6, "disagree": 0}, "on_each_pair's_order": {"agree": 14, "disagree": 0, "too_close_to_tell": 1}, "mean_difference": -0.24, "mean_absolute_difference_as_percent_of_the_mean_size": 2.8, "mean_absolute_difference_in_changes_between_members_as_percent_of_their_mean_size": 4.8}, "RPBE against r²SCAN+rVV10": {"on_each_member's_sign": {"agree": 6, "disagree": 0}, "on_each_pair's_order": {"agree": 13, "disagree": 1, "too_close_to_tell": 1}, "mean_difference": 0.0233, "mean_absolute_difference_as_percent_of_the_mean_size": 2.6, "mean_absolute_difference_in_changes_between_members_as_percent_of_their_mean_size": 12.4}, "HSE06+rVV10 against r²SCAN+rVV10": {"on_each_member's_sign": {"agree": 5, "disagree": 0}, "on_each_pair's_order": {"agree": 10, "disagree": 0}, "mean_difference": -0.396, "mean_absolute_difference_as_percent_of_the_mean_size": 4.7, "mean_absolute_difference_in_changes_between_members_as_percent_of_their_mean_size": 6.0}}}, {"quantity": "the atom's binding energy in the deepest minimum that was found at the opening with the sheet's atoms in their places, from the free atom (positive where it binds), in eV", "methods_and_checks": ["Plane-wave PAW DFT in our DFT code, on a neutral, free-standing sheet. r²SCAN+rVV10 (in TaS₂ and NbS₂, rev-vdW-DF2) relaxed the minima and paths, which the learned potential PET-MAD-S 1.6 proposed, and the other functionals are single points at its structures. The barriers are unchecked, as we found no measured one for a metal's passage through a known opening. Against related measurements, mostly on supported sheets or bulk crystals, r²SCAN+rVV10 missed two of our marks. Taking a top under the free atom's energy plus 0.3 eV as passable, it gave 4 of 5 reported outcomes (3 of them inferred with DFT's help), but not the only one that was blocked, Au at bilayer silica. For K on graphene it gave a binding 46% (0.46 eV) stronger, and a height just over 7% lower, than those on graphite, against marks of 25% and 7%. It met our marks on 6 bond lengths in graphene's holes (1.2% off on average; 4 are EXAFS fits of N-doped carbon powders) and on adatoms' sites and magnetism (5 of 6 right, but not Co's site). The search can miss a lower path or minimum. A second one, with other random starts and twice the effort, moved 5 of 58 random cases' barriers by over 0.1 eV: one down by 0.4 eV (53%), and four up by 8 to 14%. Another learned potential led DFT to a barrier over 0.1 eV lower in 2 of 27 (by 4 to 5%), and to such a deeper minimum in 1 of 28 (by 7% of its binding). Cells about twice as large moved 10 barriers by 0.05 eV on average (1.5% of their mean, but 45% of the smallest), and their binding energies by up to 7%, though the cases that depend most on the k-mesh weren't among them. In 4 cases VASP, on the same structures, differed by up to 0.02 eV in the barrier (at most 8%) and up to 0.13 eV in the binding energy (29% of that one)."], "members": [{"member": "monolayer 1H-MoSe₂", "r²SCAN+rVV10": 2.23, "HSE06+rVV10": 2.18, "rev-vdW-DF2": 1.87, "RPBE": 1.36}, {"member": "monolayer 1H-MoS₂", "r²SCAN+rVV10": 2.41, "HSE06+rVV10": 2.37, "rev-vdW-DF2": 2.07, "RPBE": 1.6}, {"member": "monolayer 1H-MoTe₂", "r²SCAN+rVV10": 2.38, "HSE06+rVV10": 2.53, "rev-vdW-DF2": 1.98, "RPBE": 1.49}, {"member": "monolayer 1H-TaS₂", "rev-vdW-DF2": 3.66, "r²SCAN+rVV10": 3.84, "RPBE": 3.23}, {"member": "monolayer 1H-WSe₂", "r²SCAN+rVV10": 1.79, "HSE06+rVV10": 1.7, "rev-vdW-DF2": 1.46, "RPBE": 0.93}, {"member": "monolayer 1H-WS₂", "r²SCAN+rVV10": 1.92, "HSE06+rVV10": 1.83, "rev-vdW-DF2": 1.61, "RPBE": 1.11}], "agreement": {"margin": 0.1, "all methods": {"on_each_member's_sign": {"agree": 6, "disagree": 0}, "on_each_pair's_order": {"agree": 14, "disagree": 1}}, "rev-vdW-DF2 against r²SCAN+rVV10": {"on_each_member's_sign": {"agree": 6, "disagree": 0}, "on_each_pair's_order": {"agree": 14, "disagree": 0, "too_close_to_tell": 1}, "mean_difference": -0.32, "mean_absolute_difference_as_percent_of_the_mean_size": 13.2, "mean_absolute_difference_in_changes_between_members_as_percent_of_their_mean_size": 10.6}, "RPBE against r²SCAN+rVV10": {"on_each_member's_sign": {"agree": 6, "disagree": 0}, "on_each_pair's_order": {"agree": 14, "disagree": 0, "too_close_to_tell": 1}, "mean_difference": -0.808, "mean_absolute_difference_as_percent_of_the_mean_size": 33.3, "mean_absolute_difference_in_changes_between_members_as_percent_of_their_mean_size": 13.7}, "HSE06+rVV10 against r²SCAN+rVV10": {"on_each_member's_sign": {"agree": 5, "disagree": 0}, "on_each_pair's_order": {"agree": 9, "disagree": 0, "too_close_to_tell": 1}, "mean_difference": -0.024, "mean_absolute_difference_as_percent_of_the_mean_size": 3.9, "mean_absolute_difference_in_changes_between_members_as_percent_of_their_mean_size": 31.2}}}]}